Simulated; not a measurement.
{"formula": "BiPt2Te2", "space_group": "P6_3/mmc", "property": "one free layer's structure and bands, and the energy to peel it off the crystal", "method": {"name": "r²SCAN+rVV10", "program": "dft", "known_error": "In our tests its exfoliation energies lay within the wide scatter of measurements for three crystals and 35% under the one measurement for a fourth, and of gapless layers only graphene has been compared, whose work function it put 0.3 eV too low."}, "notes": ["The layer's values leave out spin–orbit coupling.", "The shortest contact between the crystal's layers is Te–Te.", "The layer was relaxed with about 14 Å of vacuum between its images, keeping its symmetry, and wasn't tested for distortions or unstable vibrations. Its cell is converged to about 0.3% by its stress, with any steps made between relaxations in fixed cells.", "The space group and the ground state are the bulk crystal's, as are the sizes of the errors in the later notes, though their warnings about the method hold for the layer too."], "values": {"exfoliation_energy_meV_per_Å2": 37.4, "exfoliation_energy_meV_per_atom": 113, "layer_band_gap_eV": 0.0, "layer_states_at_fermi_level_per_eV_per_atom": 0.46, "layer_work_function_eV": 4.8, "layer_magnetic_order": "none", "layer_thickness_between_outermost_nuclei_Å": 5.35, "layer_strain_when_freed_percent": -0.2, "layer_spacing_in_the_crystal_Å": 7.96, "shortest_contact_between_layers_Å": 3.53}, "structure": {"free_layer": {"layer_group_in_its_standard_setting": "p-6m2", "cell": {"a": 4.17, "b": 4.17, "gamma": 120.0}, "columns": ["element", "x", "y", "height_Å"], "atoms": [["Bi", 0.3333, 0.6667, 0.0], ["Pt", 0.6667, 0.3333, -1.492], ["Pt", 0.6667, 0.3333, 1.492], ["Te", 0.0, 0.0, -2.677], ["Te", 0.0, 0.0, 2.677]], "relaxed_in": "r²SCAN+rVV10"}, "bulk_crystal": {"cell": {"a": 4.179, "c": 15.913}, "sites": [["Bi", "2c", "1/3", "2/3", 0.25], ["Pt", "4e", 0, 0, 0.1564], ["Te", "4f", "1/3", "2/3", 0.581]], "relaxed_in": "r²SCAN+rVV10", "starting_structure": "a calculated one from the Alexandria database"}}, "ground_state": {"method": "r²SCAN+rVV10", "program": "dft", "energy_above_hull_meV_per_atom": 53, "magnetic_order": "none"}, "run_times": {"this_property": ["r²SCAN+rVV10 single point, 6 runs (10 atoms, 845 k-points): 12 to 58 s each on 16 vCPUs, summing to 2.8 min.", "r²SCAN+rVV10 single point, 4 runs (5 atoms, 169 k-points, cell with vacuum): from 12 s to 23 s (spin-polarised) on 4 vCPUs, summing to 69 s.", "r²SCAN+rVV10 relaxation in a fixed cell, 3 runs (5 atoms, 169 k-points, cell with vacuum): from 18 s to 21 s (both of those: 5 steps) on 4 vCPUs, summing to 58 s.", "r²SCAN+rVV10 single point with band energies (5 atoms, 169 k-points, bands at 96 k-points, cell with vacuum): 11 s on 16 vCPUs (Intel Xeon).", "Together these used 55 vCPU-minutes."]}}